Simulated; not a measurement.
{"formula": "YSF", "space_group": "P6_3/mmc", "property": "electronic permittivity and Born charges", "method": {"name": "HSE06 perturbation theory, with the ions held, on the structure from r²SCAN", "program": "dft", "known_error": "In our tests of HSE06 on 19 crystals without moments, the electronic permittivity was typically 2% from the measured one, and at worst 35% too low."}, "notes": ["The indices and the reflectance, at normal incidence, hold well below the gap and above the vibrations, and the polarisability is by Clausius and Mossotti's relation. A single permittivity is a mean over directions, and the single index and the reflectance follow from the mean electronic permittivity. The principal indices are listed lowest first, and the birefringence is their spread.", "Tensors have x along a and y in the plane of a and b, and a Born tensor is that of the atom at its site's listed position, with a row for each direction of the field. An element's sites are numbered in the structure's order.", "The remaining notes are on the crystal's structure and ground state.", "A real form can lie above another if it is made at high pressure or temperature. DFT can also misrank two forms, as r²SCAN puts rutile above anatase, and hcp Co above bcc.", "The gap in r²SCAN is typically 20 to 30% too narrow, by our tests."], "caution": "Some of these results are doubtful; see the notes after them.", "structure": {"cell": {"a": 4.039, "c": 16.784}, "sites": [["Y", "2a", 0, 0, 0], ["Y", "2c", "1/3", "2/3", 0.25], ["S", "4f", "1/3", "2/3", 0.0861], ["F", "2b", 0, 0, 0.25], ["F", "2d", "1/3", "2/3", 0.75]], "relaxed_in": "r²SCAN", "starting_structure": "a measured one from the Crystallography Open Database"}, "values": {"electronic_permittivity": 4.17, "refractive_index": 2.04, "principal_refractive_indices": [2.04, 2.04, 2.047], "birefringence": 0.007, "reflectance_below_the_gap": 0.117, "electronic_polarisability_Å3_per_formula_unit": 7.27, "electronic_permittivity_tensor": [[4.16, 0, 0], [0, 4.16, 0], [0, 0, 4.19]], "born_charges_e": [{"site": "Y1", "mean": 3.44, "tensor": [[4.07, 0, 0], [0, 4.07, 0], [0, 0, 2.19]]}, {"site": "Y2", "mean": 4.14, "tensor": [[3.67, 0, 0], [0, 3.67, 0], [0, 0, 5.09]]}, {"site": "S", "mean": -2.32, "tensor": [[-2.22, 0, 0], [0, -2.22, 0], [0, 0, -2.51]]}, {"site": "F1", "mean": -1.48, "tensor": [[-1.64, 0, 0], [0, -1.64, 0], [0, 0, -1.15]]}, {"site": "F2", "mean": -1.46, "tensor": [[-1.64, 0, 0], [0, -1.64, 0], [0, 0, -1.1]]}]}, "ground_state": {"method": "r²SCAN", "program": "dft", "energy_above_hull_meV_per_atom": 40, "magnetic_order": "none"}, "notes_on_the_results": {"notes": ["The structure's stability wasn't tested in HSE06. In r²SCAN a vibration at Γ is imaginary, at 114i cm⁻¹.", "The remaining notes are on the crystal's structure and ground state.", "The crystal lies 40 meV per atom above another structure of this formula, one from the Materials Project in space group P4/nmm."]}, "run_times": {"this_property": ["HSE06 single point (12 atoms, 16 k-points): 7 s on 16 vCPUs (AMD EPYC).", "HSE06 DFPT permittivity and Born charges with their ground state (12 atoms, 16 k-points, 72-point k-mesh for the field's response in a reduced basis, 128-point k-mesh for the sum of the electric susceptibility, 9-point k-mesh for the exact exchange in that response): 10 min on 32 vCPUs (AMD EPYC).", "Together these used 5.5 vCPU-hours."]}}